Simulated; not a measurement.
{"fragment": "Ni(CH3N(CH2)CH2CH2N(CH3)CH3)Cl2", "formula": "NiC6H15N2Cl2", "face": "Ni₂Al₃(10-11)", "about": "Part of a network of reactions for the thermal atomic layer deposition of Ni2Al3 on itself. The slab was cut from the crystal at rev-vdW-DF2's lattice (a = 4.023, c = 4.895 Å), and is 8.5 Å thick, with its lowest 56% of atoms held and Al outermost. In rev-vdW-DF2 it had the lowest surface energy of 27 endings of 9 low-index faces that aren't polar, each in its smallest cell, at chemical potentials midway between those of the film's equilibria with its two neighbouring solids. In rev-vdW-DF2's tests of this slab with Cl, CO and an adatom, a finer k-mesh than the energies' moved an energy of adsorption by up to 0.01 eV (0.9%), a wider cell (where the site was the same) by 0.01 eV (0.9%), and more held layers by 0.04 eV (2.9%), where the percentages are of those energies' mean size.", "method": "Plane-wave PAW DFT. rev-vdW-DF2 made the structures and vibrations, from starts that learned potentials proposed, and r²SCAN+rVV10, optB88-vdW and RPBE are single points on those structures. optB88-vdW is close kin to rev-vdW-DF2, so their agreement shows little, and RPBE has no dispersion, so it binds large fragments too weakly. A star marks what is adsorbed. Each fragment is alone in its cell on a clean face, where a film that grows is crowded and rough. Energies are electronic, with no zero-point energy unless they say so. The slab is Al96Ni48, with its lowest 80 atoms held, in a cell of 1.93 nm² by 27.5 Å, with a dipole correction. Its k-mesh is 2×2 shifted for structures and 3×3 for energies, which are extrapolated from a Gaussian smearing of 0.2 eV. Each energy had a search for lower electronic states. rev-vdW-DF2's also tested for a magnet, and the other methods have spin only where it found one. Free molecules and solids were relaxed in rev-vdW-DF2 too, in cells and meshes of their own, and each method has one cutoff for them and the slab. Atoms count as bonded within 1.22 times the sum of their covalent radii plus 0.1 Å, and hollows of different stacking aren't told apart. Wavenumbers are with the slab held still, so by the reduced mass the stretch of a bond to one of its atoms is too low, by up to about half where that atom is much the lighter.", "search": "The learned potential PET-MAD relaxed 112 starts, which were made by docking it at random sites. It then tried 96 changes to the lowest. Another learned potential relaxed 144 more starts. DFT relaxed 3 of the proposed structures. Its state came from none of those searches' starts, but from a second search or a saddle's descent.", "known_errors": ["Against 9 binding energies of H, O and small molecules on Ru, Rh and Ir, derived from measurements, the mean absolute error was 0.33 eV (29% of the mean size) in rev-vdW-DF2, 0.49 (43%) in r²SCAN+rVV10, 0.33 (29%) in optB88-vdW and 0.29 (25%) in RPBE. In rev-vdW-DF2, all of them were too strong. RPBE's error is mostly that of NH₃ and two alkanes, which it binds too weakly or not at all. In rev-vdW-DF2, 7 differences between them of over 0.2 eV (0.61 on average) were 25% off, and 100% had the right sign. So rev-vdW-DF2 missed our pass mark (0.2 eV and 25%, with differences under 50% off and 85% right in sign). Trends between faces are barely tested. No measured case had a halogen, a precursor or a large ligand, or was on Mo or a compound.", "In all 26 whole reactions that were checked against tabulated enthalpies (of metal halides, carbonyls and RuO₄), all four methods put the way from the gaseous precursor to the film too far uphill, by a mean 1.6 to 1.9 eV a molecule (47% to 57% of the mean size). Their spread doesn't show this error, and how it's shared among the steps is unknown.", "A random 75 early fragments were searched again, about three times as hard and from another seed. In rev-vdW-DF2 that found a state over 0.1 eV lower (3% of a mean formation energy) in 6 of them, by at most 0.8 eV. The larger ones among them had had about 50 to 65 starts on PET-MAD, where later ones have 112."], "first_starts_that_became_something_else_on_PET-MAD": {"Ni(CH3N(CH2)CH2CH2N(CH3)CH3)Cl* + Cl*": 58, "Ni(CH3N(CH2)CH2CH2N(CH3)CH3)* + 2 Cl*": 30}, "formation_energy_eV": {"reaction": "Ni(solid) + 6 CH4(g) + 2 NH3(g) + 2 HCl(g) → Ni(CH3N(CH2)CH2CH2N(CH3)CH3)Cl2* + 8.5 H2(g)", "rev-vdW-DF2": 0.36, "r²SCAN+rVV10": 0.81, "optB88-vdW": -0.01, "RPBE": 3.94, "range": "3.95 eV, 309% of their mean size (0.82 eV without RPBE)", "signs": "too near zero to tell"}, "in_rev-vdW-DF2": {"bonded": "Ni to 4 Al; C to 1 Al; N to 1 Al; Cl to 1 Al (×2)", "bonds_to_the_slab_Å": {"Ni1–Al(s)": [2.35, 2.42, 2.47, 2.48], "C2–Al(s)": [2.06], "N5–Al(s)": [2.16], "Cl25–Al(s)": [2.33], "Cl26–Al(s)": [2.3]}, "own_bonds_Å": {"C2–N5": 1.53, "N5–C6": 1.48, "N5–C10": 1.49, "C10–C13": 1.52, "Ni1–N16": 2.19, "C13–N16": 1.48, "N16–C17": 1.48, "N16–C21": 1.48, "Ni1–Cl25": 2.47, "Ni1–Cl26": 2.57}, "bader_charge_e": -3.49, "bader_charges_e": {"Ni1": -1.16, "C2": -0.35, "N5": -1.1, "C6": 0.28, "C10": 0.28, "C13": 0.29, "N16": -0.92, "C17": 0.29, "C21": 0.28, "Cl25": -0.77, "Cl26": -0.78}, "work_function_eV": {"clean": 3.88, "with_it": 3.45}, "largest_move_of_a_slab_atom_Å": 0.21, "poses_and_their_eV_above_it_on_the_structures_mesh": [["Ni to 4 Al; C to 1 Al; N to 1 Al; Cl to 1 Al (×2)", 0.0], ["Ni to 4 Al; C to 1 Al; Cl to 1 Al (×2)", 0.67], ["Ni to 4 Al; C to 1 Al; Cl to 1 Al (×2)", 0.91]], "structure_Å": "Ni1 0.00 0.00 1.55; C2 -3.23 -4.32 2.15; H3 -4.02 -4.84 2.72; H4 -2.28 -4.51 2.67; N5 -3.52 -2.82 2.21; C6 -4.81 -2.59 2.90; H7 -5.59 -3.17 2.39; H8 -4.76 -2.91 3.95; H9 -5.09 -1.52 2.85; C10 -2.42 -2.16 2.99; H11 -2.38 -2.65 3.98; H12 -1.48 -2.37 2.46; C13 -2.61 -0.66 3.13; H14 -3.26 -0.43 4.00; H15 -3.11 -0.27 2.22; N16 -1.34 0.09 3.28; C17 -0.60 -0.38 4.47; H18 -0.28 -1.42 4.32; H19 -1.23 -0.31 5.37; H20 0.30 0.23 4.59; C21 -1.72 1.51 3.51; H22 -0.82 2.13 3.59; H23 -2.33 1.87 2.66; H24 -2.32 1.60 4.44; Cl25 1.46 1.79 2.45; Cl26 1.77 -1.68 2.35; Al(s) -0.92 -1.57 -0.04; Al(s) 1.23 1.62 0.14; Al(s) -1.41 1.06 0.00; Al(s) 1.72 -1.06 0.13; Al(s) -3.19 -4.97 0.19; Al(s) -3.57 -2.25 0.13"}, "run_times": ["a search for a fragment's poses with the learned potential PET-MAD (170 atoms): 1,738 s on 16 vCPUs (AMD EPYC).", "relaxations with a learned potential, and not DFT (170 atoms): 38 s on one shared H100.", "rev-vdW-DF2 relaxation of a slab, 4 runs (144 to 170 atoms): 128 to 799 s each on 16 vCPUs (AMD EPYC, Intel Xeon).", "rev-vdW-DF2 single point on a slab, with a search for lower electronic states, 2 runs (144 atoms): 99 to 707 s each on 16 vCPUs (AMD EPYC, Intel Xeon).", "r²SCAN+rVV10 single point on a slab, with a search for lower electronic states, 2 runs (144 to 170 atoms): 380 to 402 s each on 16 vCPUs (Intel Xeon).", "optB88-vdW single point on a slab, with a search for lower electronic states, 2 runs (144 to 170 atoms): 102 to 107 s each on 16 vCPUs (AMD EPYC).", "RPBE single point on a slab, with a search for lower electronic states, 2 runs (144 to 170 atoms): 76 to 109 s each on 16 vCPUs (AMD EPYC).", "a run of the DFT code that needed more memory (170 atoms): 405 s on 16 vCPUs (AMD EPYC).", "rev-vdW-DF2 single point on a slab, with a search for lower electronic states (170 atoms): 360 s on 32 vCPUs (Intel Xeon).", "rev-vdW-DF2 force constants of an adsorbate by finite differences in the DFT code, 5 runs (170 atoms): 976 to 1,841 s each on 16 vCPUs (AMD EPYC)."]}